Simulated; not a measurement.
{"material": "P6₃/mmc C(0001) on P6₃/mmc AuSn(0001)", "family": "joints between two conductors", "design": {"substrate": "AuSn", "film": "C P6_3/mmc", "fit": 1}, "method": "One abrupt interface between two stoichiometric slabs in vacuum, at 0 K, with the film strained to the substrate. Indices are on the axes of each space group's standard setting. Each crystal was relaxed beforehand in r²SCAN+rVV10 in VASP. The learned potential PET-MAD ranked its faces and endings, and with D3 chose the arrangement, and but for magnetic metals and some other magnets set the film's thinning and inner displacements and each slab's far face, which DFT holds as they are. r²SCAN+rVV10 in our DFT code (PAW, 480 eV, dipole correction) relaxed up to 6 Å on each side of the interface, and the same atoms of each slab alone, for up to three pairs of endings. The values are those of the pair with the highest work of separation less the cost of its two cuts, which is the potential's less what the bare slabs gain in DFT.", "check_against_measurements": {"summary": "The works were compared with published values for 30 pairs. The 6 pairs of solid elements, whose values rest on estimated surface energies, were 0.27 J/m² off (root mean square), but the 24 of a metal on a carbide, nitride or boride, mostly measured as liquid drops and then raised by 28% (the median by which the solid metals' calculated surface energies exceed their liquids' measured surface tensions), were 1.3 J/m² too high on average, and their differences hardly beat predicting none (1.15 against 1.26 J/m²). The work functions of 41 faces, nearly all of elements, were 0.31 eV off, and 0.11 eV too low on average. Works between other compounds, and the distance, are unchecked. About a fifth of the library was added after this comparison: most of its magnets, ordered alloys and semimetals, every crystal of over 24 atoms, and those with Pr, Nd or a noble gas.", "properties": {"work of separation": {"bar": "missed, with an error in a change of 1.18 J/m², against a bar of 0.45 and 1.44 for predicting no change", "least_change_taken_as_resolved": "1.45 J/m²"}, "contact potential": {"bar": "missed, with an error in a change of 0.41 eV, against a bar of 0.30 and 0.82 for predicting no change", "least_change_taken_as_resolved": "0.45 eV"}}}, "warnings": ["Nothing tests how far the two crystals would react in time, or whether this interface could be grown. Other faces, endings or oxygen contents can give very different values."], "caution": "Some of these results are doubtful; see the notes after them.", "substrate": {"formula": "AuSn", "space_group": "P6_3/mmc", "lattice_lengths_A": [4.334, 4.334, 5.586], "face": "(0001)", "cells_in_the_ending": 1, "outer_planes_before_relaxing": "Au, Sn at 1.4 Å, Au at 2.8 Å", "on_the_relaxed_bare_face": "each element's outermost atom lies at a depth of 0.0 Å for Au and 1.0 Å for Sn", "bare_work_function_eV": 4.73}, "film": {"formula": "C", "space_group": "P6_3/mmc", "lattice_lengths_A": [2.456, 2.456, 6.64], "face": "(0001)", "cells_in_the_ending": 1, "outer_planes_before_relaxing": "C₂, C₂ at 3.3 Å", "note": "The lattice lengths are the unstrained crystal's, and the bare levels the strained film's.", "bare_work_function_eV": 4.45}, "fit": "3 cells of C(0001) on 1 of AuSn(0001), with [01-10] along [11-20], in 16.3 Å² and 34 atoms; the film is strained by +1.9% and +1.9% in the plane and +0.4% along its normal", "values": {"work_of_separation_J_per_m2": 0.42, "shortest_distance_across_A": 3.33, "contact_potential_eV": -0.28}, "standard_errors": {"contact_potential_eV": 0.11}, "definitions": {"work_of_separation_J_per_m2": "The energy to part the interface into two relaxed slabs, with the film still strained.", "shortest_distance_across_A": "The shortest distance between an atom of the substrate and one of the film.", "contact_potential_eV": "The film's work function less the substrate's, on the bare faces that join.", "standard_errors": "Rough allowances for tied endings, a field in a slab, charge in r²SCAN's bands or a semimetal's gap on the k-mesh. They aren't statistical, and leave out the method's own error."}, "search": ["the learned potential PET-MAD, with D3's dispersion, relaxed 32 placings of 2 pairs of endings, and has a work of separation of 0.31 J/m² for this one", "AuSn ends, before relaxing and in one cell of its face, in Au, Sn at 1.4 Å, Au at 2.8 Å", "C ends, before relaxing and in one cell of its face, in C₂, C₂ at 3.3 Å"], "other_endings": ["in the same DFT with AuSn ending in Sn, Au at 1.4 Å, Sn at 2.8 Å, which ranks 0.12 J/m² behind: contact potential +0.10 eV and work of separation 0.32 J/m², with a bare work function of 4.35 eV for AuSn and C–Sn nearest across (its joined cell's furthest atom, of Sn, moved 0.26 Å)"], "bonding": "shortest distance across 3.33 Å (C–Au, the film's atom first); contacts within 1.17 times their covalent radii and 0.7 Å of both atoms' shortest: none", "structure": {"cell_A": [[4.334, 0.0, 0.0], [-2.167, 3.754, 0.0], [0.0, 0.0, 40.32]], "symbols": "Sn Au Sn Au Sn Au Sn Au Sn Au C C C C C C C C C C C C C C C C C C C C C C C C", "substrate_atoms": 10, "positions_from_the_learned_potential_A": [[2.16, 1.25, 7.15], [4.33, 0.0, 8.34], [-0.0, 2.5, 9.79], [2.16, 3.75, 11.22], [2.17, 1.25, 12.62], [0.0, 0.0, 14.02], [-0.0, 2.5, 15.46], [4.33, 0.01, 16.81], [2.16, 1.26, 18.39], [4.33, 0.01, 19.61], [0.69, 1.35, 33.17], [-0.03, 0.1, 33.17], [0.72, 1.36, 29.64], [-0.72, 1.36, 29.64], [0.7, 1.35, 26.13], [-0.03, 0.1, 26.13], [0.68, 1.34, 22.63], [-0.76, 1.34, 22.63], [-1.48, 2.6, 33.17], [2.13, 1.35, 33.17], [-1.45, 2.61, 29.64], [1.44, 2.61, 29.64], [-1.47, 2.6, 26.13], [2.14, 1.35, 26.13], [-1.48, 2.59, 22.63], [1.41, 2.59, 22.63], [2.86, 0.1, 33.17], [-0.03, 2.6, 33.17], [2.89, 0.1, 29.64], [1.44, 0.1, 29.64], [2.86, 0.1, 26.13], [-0.03, 2.6, 26.13], [2.85, 0.09, 22.63], [1.41, 0.09, 22.63]], "relaxed_positions_A": [[2.16, 1.25, 7.15], [4.33, 0.0, 8.34], [-0.0, 2.5, 9.79], [2.16, 3.75, 11.22], [2.17, 1.25, 12.62], [0.0, 0.0, 14.02], [0.13, 2.43, 15.52], [4.55, -0.13, 16.8], [1.79, 1.46, 18.48], [3.88, 0.26, 19.52], [0.63, 1.26, 32.96], [-0.1, 0.01, 32.96], [0.66, 1.27, 29.44], [-0.79, 1.27, 29.44], [0.72, 1.39, 26.06], [-0.0, 0.14, 26.06], [0.66, 1.32, 22.67], [-0.78, 1.32, 22.67], [-1.54, 2.51, 32.96], [2.07, 1.26, 32.96], [-1.51, 2.52, 29.44], [1.38, 2.52, 29.44], [-1.45, 2.64, 26.06], [2.16, 1.39, 26.06], [-1.5, 2.57, 22.67], [1.39, 2.57, 22.67], [2.79, 0.01, 32.96], [-0.1, 2.51, 32.96], [2.83, 0.02, 29.44], [1.38, 0.02, 29.44], [2.89, 0.14, 26.06], [-0.0, 2.64, 26.06], [2.83, 0.07, 22.67], [1.39, 0.07, 22.67]], "largest_force_eV_per_A": 0.043}, "notes_on_the_results": {"warnings": ["C has few states at its Fermi level, which its faces, strain or doping can therefore move, and it's calculated without spin–orbit coupling. On this k-mesh its slab shows a gap of 0.22 eV, within which that level is unsure, and the standard errors allow half of it."]}, "run_times": ["structure search with the learned potential PET-MAD and D3 (34 atoms): 137 s on 16 vCPUs (AMD EPYC).", "r²SCAN+rVV10 relaxation of a slab in our DFT code, 5 runs (10 to 34 atoms): 18 to 142 s each on 16 vCPUs (AMD EPYC, Intel Xeon).", "r²SCAN+rVV10 single point of a slab in our DFT code, 5 runs (10 to 34 atoms): 21 to 86 s each on 16 vCPUs (AMD EPYC)."]}